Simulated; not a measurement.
{"formula": "DySe2", "space_group": "P4/nmm", "property": "phonon-limited electrical resistivity", "method": {"name": "An attempt at harmonic phonons and their coupling to the electrons by linear response in r²SCAN, without spin–orbit coupling", "program": "our DFT code", "known_error": "In our tests, several metals that have been made had an imaginary phonon in PBEsol, and of the 48 that didn't, three had one in r²SCAN."}, "notes": ["The remaining notes are on the crystal's structure and ground state.", "A real form can lie above another if it is made at high pressure or temperature. DFT can also misrank two forms, as r²SCAN puts rutile above anatase, and hcp Co above bcc.", "Dy is calculated as trivalent, with its 4f electrons held in the core, so their moment and levels are left out. Its PAW file is pslibrary's, regenerated with an added f projector that was set by agreement with VASP."], "structure": {"origin_choice": 2, "cell": {"a": 4.06, "c": 8.275}, "sites": [["Dy", "2c", 0.25, 0.25, 0.2731], ["Se", "2a", 0.75, 0.25, 0], ["Se", "2c", 0.25, 0.25, 0.6306]], "relaxed_in": "r²SCAN", "starting_structure": "a calculated one from the Materials Project"}, "values": {"resistivity_300K_microohm_cm": null}, "ground_state": {"method": "r²SCAN", "program": "our DFT code", "energy_above_hull_meV_per_atom": 34, "magnetic_order_without_4f_moments": "none"}, "notes_on_the_results": {"notes": ["No value is given. In r²SCAN it has an imaginary harmonic phonon, of 12.9i meV at q = (0.5, 0, 0) in the reciprocal axes of the cell that is given. The crystal may distort, or be held by its atoms' own motion, or the functional may be wrong. Over the two modes of that frequency, Se has 97% of the atoms' mean square displacement. That displacement is 100% in the plane of a and b. Of the mean square motion between Se and its nearest neighbours (Se and Dy), 40% is along the bonds and the rest across them.", "The remaining notes are on the crystal's structure and ground state.", "Another structure of this formula, one built by analogy with a form of PmSe₂, in space group P2_1/c, lies 18 meV per atom below the crystal."]}, "run_times": {"this_property": ["Our DFT code, r²SCAN single point, 2 runs (6 atoms): 10 s (64 k-points) and 26 s (648 k-points) on 4 vCPUs (Intel Xeon).", "Our DFT code, r²SCAN relaxation (6 atoms, 294 k-points, 4 steps): 21 s on 4 vCPUs (Intel Xeon).", "Our DFT code, r²SCAN DFPT electron–phonon coupling with its ground state, Boltzmann resistivity and Eliashberg equations, stopped early after an imaginary phonon (6 atoms, 216 k-points, 8-point q-mesh): 65 s on 16 vCPUs (AMD EPYC).", "Together these used 21 vCPU-minutes."]}}